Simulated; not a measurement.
{"formula": "Hf4NbRu5", "space_group": "P4/mmm", "property": "plasma frequency and Fermi velocity", "method": {"name": "r²SCAN", "program": "The DFT code and BoltzTraP2 26.3.1", "known_error": "In our tests on 28 metals, its plasma frequencies missed the measured ones by 13% in the median and were mostly too high, most of all in the magnets Fe and FeSn, at 1.7 and 2.6 times the measured."}, "caution": "Some of these results are doubtful; see the notes after them.", "structure": {"cell": {"a": 3.215, "c": 16.065}, "sites": [["Hf", "2g", 0, 0, 0.1981], ["Hf", "2g", 0, 0, 0.3993], ["Nb", "1a", 0, 0, 0], ["Ru", "1d", 0.5, 0.5, 0.5], ["Ru", "2h", 0.5, 0.5, 0.0973], ["Ru", "2h", 0.5, 0.5, 0.2983]], "relaxed_in": "r²SCAN", "starting_structure": "a calculated one from the Alexandria database"}, "values": {"plasma_frequency_eV": null, "rms_fermi_velocity_1e5_m_per_s": null, "resistivity_times_mean_free_path_1e-16_ohm_m2": null}, "ground_state": {"method": "r²SCAN", "program": "dft", "energy_above_hull_meV_per_atom": 21, "magnetic_order": "none"}, "notes_on_the_results": {"notes": ["The sums over the Fermi surface are at 300 K, without spin–orbit coupling. The plasma frequency is Drude's, unscreened. All electrons are taken to have one mean free path λ, which isn't calculated. Correlations that make electrons heavier are left out. The figures below failed a check, so they are only a guide, and aren't given as values.", "The plasma frequency is 3.97 eV in the ab plane and 2.75 along c, with a root mean square of 3.61. The root-mean-square velocity is 4.34 × 10⁵ m/s. On their own k-mesh, these sums have 0.44 states per eV and atom at the Fermi level.", "The resistivity times λ is 15.7 × 10⁻¹⁶ Ω m² in the ab plane and 33.2 along c, with a harmonic mean of 19.0.", "These figures fail our check of the slopes at some points, where the interpolated ones are about 8% too shallow."]}, "run_times": {"this_property": ["r²SCAN single point with band energies (10 atoms, 288 k-points, bands at 56 k-points): 38 s on 4 vCPUs (Intel Xeon).", "r²SCAN single point with band energies, 29 runs (10 atoms, 288 k-points): from 10 s (bands at 132 k-points) to 49 s (bands at 1,100 k-points) on 16 vCPUs, summing to 12 min.", "BoltzTraP2, band interpolation and Boltzmann transport, 5 runs (10 atoms, 12 bands): from 5 s (56 irreducible k-points) to 34 s (1,965 irreducible k-points) on 4 vCPUs (AMD EPYC), summing to 64 s.", "BoltzTraP2, band interpolation and Boltzmann transport, 2 runs (10 atoms, 12 bands): 2.5 min (5,400 irreducible k-points) and 18 min (14,309 irreducible k-points) on 32 vCPUs (AMD EPYC).", "Together these used 14 vCPU-hours."]}}